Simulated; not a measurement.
{"material": "amorphous Ga₀.₆Mg₀.₄O₁.₁₁N₀.₁₂ on GaN", "family": "amorphous insulators on GaN and silicon carbide", "design": {"channel": "GaN", "host": "Ga", "guest": "Mg", "share": 0.4, "nitrogen": 0.1}, "what": "one periodic stack of amorphous Ga₀.₆Mg₀.₄O₁.₁₁N₀.₁₂ and GaN(0001), with two interfaces", "formula": "Ga156Mg24H18N128O75", "method": "Quenched from the melt with the learned potential PET-MAD, and partly relaxed in r²SCAN with the channel's inner planes held. The barriers use this stack's line-up, HSE06 edges for the channel, and dielectric-dependent PBE0 edges for the vibrating glass. The channel is two mirrored halves, whose backs are capped with hydrogen and face each other across a gap.", "check_against_measurements": {"summary": "Barriers for holes were compared with 18 photoemission values from three groups, mostly of simple oxides on GaN. A change of insulator within one group's values was 0.63 eV off, against 1.03 eV for predicting no change, but among the metal oxides alone it was hardly better than predicting no change. Barriers for electrons failed the same check (1.6 eV off, no better than no change), and oxynitrides, the interface's own dipole and the other properties are unchecked.", "properties": {"barrier for holes": {"bar": "missed, with an error in a change of 0.63 eV, where 0.5 was allowed and predicting no change gives 1.03", "least_change_taken_as_resolved": "0.65 eV"}}, "failed": {"barrier for electrons": "an error in a change of 1.63 eV, against a bar of 0.50 and 1.60 for predicting no change"}}, "known_limit": "Against 12 measured cases on GaN and SiC, ten of this method's conduction edges were within about 0.8 eV, as often high as low. MgO's was about 3 eV too low, and that of an oxide of Al and Ti 1.5 eV too high. So a change in the barrier for electrons between insulators was no better than predicting none.", "caveats": ["By our own rule, a cell is partly crystallised if its cations' strongest Bragg peak is over half a perfect crystal's. Glassy ones have 0.15 to 0.4 of it, and some lie between.", "The hybrid's gaps of these glasses can miss those of real films by about 2 eV either way. Silica's is 9.9 eV against a measured 8.9 (Afanas'ev and Stesmans, 2000), and MgO's barriers on GaN are 2.3 eV for holes and 0.1 for electrons, against a measured 1.2 and 2.8 (Supardan and colleagues, 2019)."], "against_photoemission": "This very pair wasn't compared. In the check's Ga₂O₃ on GaN, the insulator's conduction edge over the channel's valence edge is 0.38 eV below one group's measured value, and the barrier for holes is within 0.1 eV of one group's measured value. Nitrogen moves the valence edge, and this design may miss by another amount.", "quench_ps": 13.8, "partly_crystallised": false, "strongest_bragg_peak_of_the_cations": 0.467, "barriers_ev": {"electrons": 0.254, "holes": 1.061}, "r2scan_gap_at_one_k_point_ev": 1.772, "largest_force_left_ev_angstrom": 0.061, "structure_from_learned_potential": {"lattice_angstrom": [[9.567, 5.524, 0.0], [-9.567, 5.524, 0.0], [0.0, 0.0, 46.149]], "sites_fractional": [["Ga", 0.0019, 0.4958, 0.608], ["Ga", 0.1706, 0.8307, 0.607], ["Ga", 0.0014, 0.9932, 0.6106], ["Ga", 0.168, 0.3258, 0.6087], ["Ga", 0.337, 0.6629, 0.608], ["Ga", 0.3363, 0.1612, 0.6066], ["Ga", 0.4993, 0.4929, 0.6072], ["Ga", 0.667, 0.8299, 0.6079], ["Ga", 0.5009, 0.9957, 0.6073], ["Ga", 0.6705, 0.3291, 0.6075], ["Ga", 0.8353, 0.6616, 0.6069], ["Ga", 0.8337, 0.1614, 0.6095], ["N", 0.1691, 0.6623, 0.5942], ["N", 0.3359, 0.996, 0.5932], ["N", 0.1676, 0.1604, 0.5945], ["N", 0.3328, 0.4938, 0.5943], ["N", 0.501, 0.8298, 0.5937], ["N", 0.503, 0.3288, 0.5937], ["N", 0.6665, 0.6615, 0.5943], ["N", 0.8361, 0.9966, 0.5949], ["N", 0.6688, 0.1619, 0.5942], ["N", 0.8357, 0.4953, 0.5936], ["N", 0.0019, 0.8291, 0.594], ["N", 0.0016, 0.3277, 0.595], ["Ga", 0.1669, 0.666, 0.5518], ["Ga", 0.3337, 0.9994, 0.5512], ["Ga", 0.1661, 0.1655, 0.5521], ["Ga", 0.3329, 0.499, 0.5519], ["Ga", 0.5002, 0.8328, 0.5516], ["Ga", 0.5006, 0.3328, 0.5515], ["Ga", 0.6667, 0.6663, 0.5518], ["Ga", 0.8342, 0.9999, 0.5525], ["Ga", 0.6673, 0.166, 0.5518], ["Ga", 0.8338, 0.4995, 0.5515], ["Ga", 0.0003, 0.8336, 0.5519], ["Ga", 0.0001, 0.3323, 0.5523], ["N", 0.0, 0.5, 0.5378], ["N", 0.1667, 0.8333, 0.5378], ["N", 0.0, 0.0, 0.5378], ["N", 0.1667, 0.3333, 0.5378], ["N", 0.3333, 0.6667, 0.5378], ["N", 0.3333, 0.1667, 0.5378], ["N", 0.5, 0.5, 0.5378], ["N", 0.6667, 0.8333, 0.5378], ["N", 0.5, 0.0, 0.5378], ["N", 0.6667, 0.3333, 0.5378], ["N", 0.8333, 0.6667, 0.5378], ["N", 0.8333, 0.1667, 0.5378], ["Ga", 0.0, 0.5, 0.4954], ["Ga", 0.1667, 0.8333, 0.4954], ["Ga", 0.0, 0.0, 0.4954], ["Ga", 0.1667, 0.3333, 0.4954], ["Ga", 0.3333, 0.6667, 0.4954], ["Ga", 0.3333, 0.1667, 0.4954], ["Ga", 0.5, 0.5, 0.4954], ["Ga", 0.6667, 0.8333, 0.4954], ["Ga", 0.5, 0.0, 0.4954], ["Ga", 0.6667, 0.3333, 0.4954], ["Ga", 0.8333, 0.6667, 0.4954], ["Ga", 0.8333, 0.1667, 0.4954], ["N", 0.1667, 0.6667, 0.4815], ["N", 0.3333, 1.0, 0.4815], ["N", 0.1667, 0.1667, 0.4815], ["N", 0.3333, 0.5, 0.4815], ["N", 0.5, 0.8333, 0.4815], ["N", 0.5, 0.3333, 0.4815], ["N", 0.6667, 0.6667, 0.4815], ["N", 0.8333, 1.0, 0.4815], ["N", 0.6667, 0.1667, 0.4815], ["N", 0.8333, 0.5, 0.4815], ["N", 0.0, 0.8333, 0.4815], ["N", 1.0, 0.3333, 0.4815], ["Ga", 0.1667, 0.6667, 0.4391], ["Ga", 0.3333, 1.0, 0.4391], ["Ga", 0.1667, 0.1667, 0.4391], ["Ga", 0.3333, 0.5, 0.4391], ["Ga", 0.5, 0.8333, 0.4391], ["Ga", 0.5, 0.3333, 0.4391], ["Ga", 0.6667, 0.6667, 0.4391], ["Ga", 0.8333, 1.0, 0.4391], ["Ga", 0.6667, 0.1667, 0.4391], ["Ga", 0.8333, 0.5, 0.4391], ["Ga", 0.0, 0.8333, 0.4391], ["Ga", 1.0, 0.3333, 0.4391], ["N", 0.0, 0.5, 0.4253], ["N", 0.1667, 0.8333, 0.4253], ["N", 0.0, 0.0, 0.4253], ["N", 0.1667, 0.3333, 0.4253], ["N", 0.3333, 0.6667, 0.4253], ["N", 0.3333, 0.1667, 0.4253], ["N", 0.5, 0.5, 0.4253], ["N", 0.6667, 0.8333, 0.4253], ["N", 0.5, 0.0, 0.4253], ["N", 0.6667, 0.3333, 0.4253], ["N", 0.8333, 0.6667, 0.4253], ["N", 0.8333, 0.1667, 0.4253], ["Ga", 0.0, 0.5, 0.3829], ["Ga", 0.1667, 0.8333, 0.3829], ["Ga", 0.0, 0.0, 0.3829], ["Ga", 0.1667, 0.3333, 0.3829], ["Ga", 0.3333, 0.6667, 0.3829], ["Ga", 0.3333, 0.1667, 0.3829], ["Ga", 0.5, 0.5, 0.3829], ["Ga", 0.6667, 0.8333, 0.3829], ["Ga", 0.5, 0.0, 0.3829], ["Ga", 0.6667, 0.3333, 0.3829], ["Ga", 0.8333, 0.6667, 0.3829], ["Ga", 0.8333, 0.1667, 0.3829], ["N", 0.1667, 0.6667, 0.369], ["N", 0.3333, 1.0, 0.369], ["N", 0.1667, 0.1667, 0.369], ["N", 0.3333, 0.5, 0.369], ["N", 0.5, 0.8333, 0.369], ["N", 0.5, 0.3333, 0.369], ["N", 0.6667, 0.6667, 0.369], ["N", 0.8333, 1.0, 0.369], ["N", 0.6667, 0.1667, 0.369], ["N", 0.8333, 0.5, 0.369], ["N", 0.0, 0.8333, 0.369], ["N", 1.0, 0.3333, 0.369], ["H", 0.3333, 1.0, 0.3469], ["H", 0.1667, 0.1667, 0.3469], ["H", 0.3333, 0.5, 0.3469], ["H", 0.5, 0.8333, 0.3469], ["H", 0.6667, 0.6667, 0.3469], ["H", 0.6667, 0.1667, 0.3469], ["H", 0.8333, 0.5, 0.3469], ["H", 0.0, 0.8333, 0.3469], ["H", 1.0, 0.3333, 0.3469], ["Ga", 0.001, 0.5017, 0.0006], ["Ga", 0.1696, 0.8353, 0.9995], ["Ga", 0.9973, 0.9994, 0.0008], ["Ga", 0.1625, 0.3289, 0.9977], ["Ga", 0.3336, 0.6634, 0.999], ["Ga", 0.3278, 0.1644, 0.9952], ["Ga", 0.5013, 0.4987, 1.0], ["Ga", 0.6638, 0.832, 0.0043], ["Ga", 0.4996, 0.9997, 0.0004], ["Ga", 0.6645, 0.3315, 0.0019], ["Ga", 0.8361, 0.6685, 0.004], ["Ga", 0.8314, 0.1647, 0.0001], ["N", 0.1692, 0.6675, 0.0136], ["N", 0.3348, 0.0031, 0.0131], ["N", 0.1658, 0.1665, 0.0132], ["N", 0.3319, 0.4956, 0.0126], ["N", 0.4953, 0.8315, 0.0144], ["N", 0.4953, 0.3294, 0.013], ["N", 0.6656, 0.6648, 0.0153], ["N", 0.8311, 0.0005, 0.0151], ["N", 0.6662, 0.1654, 0.0141], ["N", 0.8325, 0.4984, 0.0148], ["N", 0.0035, 0.835, 0.0149], ["N", 0.9984, 0.3318, 0.0133], ["Ga", 0.1674, 0.6674, 0.0559], ["Ga", 0.3334, 0.0013, 0.0555], ["Ga", 0.1678, 0.1674, 0.0554], ["Ga", 0.3327, 0.499, 0.0555], ["Ga", 0.4983, 0.833, 0.0566], ["Ga", 0.498, 0.3319, 0.0556], ["Ga", 0.6659, 0.6656, 0.0573], ["Ga", 0.8341, 0.001, 0.057], ["Ga", 0.6668, 0.1661, 0.0564], ["Ga", 0.8335, 0.4993, 0.0569], ["Ga", 0.0016, 0.8345, 0.0568], ["Ga", 0.0004, 0.333, 0.0558], ["N", 0.0, 0.5, 0.0701], ["N", 0.1667, 0.8333, 0.0701], ["N", 0.0, 0.0, 0.0701], ["N", 0.1667, 0.3333, 0.0701], ["N", 0.3333, 0.6667, 0.0701], ["N", 0.3333, 0.1667, 0.0701], ["N", 0.5, 0.5, 0.0701], ["N", 0.6667, 0.8333, 0.0701], ["N", 0.5, 0.0, 0.0701], ["N", 0.6667, 0.3333, 0.0701], ["N", 0.8333, 0.6667, 0.0701], ["N", 0.8333, 0.1667, 0.0701], ["Ga", 0.0, 0.5, 0.1126], ["Ga", 0.1667, 0.8333, 0.1126], ["Ga", 0.0, 0.0, 0.1126], ["Ga", 0.1667, 0.3333, 0.1126], ["Ga", 0.3333, 0.6667, 0.1126], ["Ga", 0.3333, 0.1667, 0.1126], ["Ga", 0.5, 0.5, 0.1126], ["Ga", 0.6667, 0.8333, 0.1126], ["Ga", 0.5, 0.0, 0.1126], ["Ga", 0.6667, 0.3333, 0.1126], ["Ga", 0.8333, 0.6667, 0.1126], ["Ga", 0.8333, 0.1667, 0.1126], ["N", 0.1667, 0.6667, 0.1264], ["N", 0.3333, 1.0, 0.1264], ["N", 0.1667, 0.1667, 0.1264], ["N", 0.3333, 0.5, 0.1264], ["N", 0.5, 0.8333, 0.1264], ["N", 0.5, 0.3333, 0.1264], ["N", 0.6667, 0.6667, 0.1264], ["N", 0.8333, 1.0, 0.1264], ["N", 0.6667, 0.1667, 0.1264], ["N", 0.8333, 0.5, 0.1264], ["N", 0.0, 0.8333, 0.1264], ["N", 1.0, 0.3333, 0.1264], ["Ga", 0.1667, 0.6667, 0.1688], ["Ga", 0.3333, 1.0, 0.1688], ["Ga", 0.1667, 0.1667, 0.1688], ["Ga", 0.3333, 0.5, 0.1688], ["Ga", 0.5, 0.8333, 0.1688], ["Ga", 0.5, 0.3333, 0.1688], ["Ga", 0.6667, 0.6667, 0.1688], ["Ga", 0.8333, 1.0, 0.1688], ["Ga", 0.6667, 0.1667, 0.1688], ["Ga", 0.8333, 0.5, 0.1688], ["Ga", 0.0, 0.8333, 0.1688], ["Ga", 1.0, 0.3333, 0.1688], ["N", 0.0, 0.5, 0.1827], ["N", 0.1667, 0.8333, 0.1827], ["N", 0.0, 0.0, 0.1827], ["N", 0.1667, 0.3333, 0.1827], ["N", 0.3333, 0.6667, 0.1827], ["N", 0.3333, 0.1667, 0.1827], ["N", 0.5, 0.5, 0.1827], ["N", 0.6667, 0.8333, 0.1827], ["N", 0.5, 0.0, 0.1827], ["N", 0.6667, 0.3333, 0.1827], ["N", 0.8333, 0.6667, 0.1827], ["N", 0.8333, 0.1667, 0.1827], ["Ga", 0.0, 0.5, 0.2251], ["Ga", 0.1667, 0.8333, 0.2251], ["Ga", 0.0, 0.0, 0.2251], ["Ga", 0.1667, 0.3333, 0.2251], ["Ga", 0.3333, 0.6667, 0.2251], ["Ga", 0.3333, 0.1667, 0.2251], ["Ga", 0.5, 0.5, 0.2251], ["Ga", 0.6667, 0.8333, 0.2251], ["Ga", 0.5, 0.0, 0.2251], ["Ga", 0.6667, 0.3333, 0.2251], ["Ga", 0.8333, 0.6667, 0.2251], ["Ga", 0.8333, 0.1667, 0.2251], ["N", 0.1667, 0.6667, 0.239], ["N", 0.3333, 1.0, 0.239], ["N", 0.1667, 0.1667, 0.239], ["N", 0.3333, 0.5, 0.239], ["N", 0.5, 0.8333, 0.239], ["N", 0.5, 0.3333, 0.239], ["N", 0.6667, 0.6667, 0.239], ["N", 0.8333, 1.0, 0.239], ["N", 0.6667, 0.1667, 0.239], ["N", 0.8333, 0.5, 0.239], ["N", 0.0, 0.8333, 0.239], ["N", 1.0, 0.3333, 0.239], ["H", 0.3333, 1.0, 0.2611], ["H", 0.1667, 0.1667, 0.2611], ["H", 0.3333, 0.5, 0.2611], ["H", 0.5, 0.8333, 0.2611], ["H", 0.6667, 0.6667, 0.2611], ["H", 0.6667, 0.1667, 0.2611], ["H", 0.8333, 0.5, 0.2611], ["H", 0.0, 0.8333, 0.2611], ["H", 1.0, 0.3333, 0.2611], ["O", 0.748, 0.0454, 0.8064], ["Ga", 0.6272, 0.8993, 0.7826], ["Ga", 0.6583, 0.1307, 0.6712], ["Mg", 0.6633, 0.6497, 0.6673], ["O", 0.3779, 0.5033, 0.9124], ["O", 0.4974, 0.6477, 0.69], ["Mg", 0.5002, 0.9165, 0.8782], ["Ga", 0.953, 0.3317, 0.8739], ["Ga", 0.845, 0.4966, 0.67], ["O", 0.3428, 0.829, 0.6918], ["O", 0.3103, 0.422, 0.751], ["O", 0.3973, 0.0039, 0.9033], ["O", 0.6682, 0.4701, 0.6916], ["Mg", 0.9112, 0.5613, 0.824], ["Ga", 0.6496, 0.2339, 0.8375], ["Mg", 0.0026, 0.3275, 0.6703], ["Ga", 0.9141, 0.3981, 0.7324], ["N", 0.9789, 0.9915, 0.9602], ["O", 0.5144, 0.0043, 0.9592], ["Ga", 0.6771, 0.4135, 0.7786], ["Mg", 0.2819, 0.3002, 0.9298], ["O", 0.171, 0.3124, 0.6498], ["Ga", 0.6156, 0.7358, 0.7237], ["O", 0.0405, 0.7027, 0.8578], ["O", 0.8069, 0.2144, 0.7466], ["O", 0.3226, 0.7733, 0.8537], ["O", 0.8012, 0.9955, 0.9159], ["O", 0.5104, 0.8302, 0.917], ["Ga", 0.3158, 0.6122, 0.8379], ["Ga", 0.7442, 0.8437, 0.8897], ["O", 0.4421, 0.5636, 0.8471], ["Mg", 0.0909, 0.3378, 0.8185], ["Mg", 0.6317, 0.3134, 0.7204], ["Ga", 0.0631, 0.1035, 0.7867], ["O", 0.1023, 0.1402, 0.912], ["Mg", 0.8431, 0.3521, 0.941], ["Ga", 0.5076, 0.3205, 0.6687], ["O", 0.0902, 0.7149, 0.7994], ["O", 0.5167, 0.9612, 0.7679], ["O", 0.4302, 0.6989, 0.7418], ["O", 0.0014, 0.5097, 0.961], ["O", 0.6437, 0.0984, 0.8606], ["O", 0.7509, 0.5719, 0.8038], ["O", 0.0011, 0.2252, 0.7842], ["Ga", 0.019, 0.8224, 0.6665], ["O", 0.5067, 0.2794, 0.7554], ["O", 0.3279, 0.2721, 0.8825], ["Ga", 0.8229, 0.827, 0.9468], ["O", 0.0016, 0.493, 0.6483], ["N", 0.646, 0.9823, 0.6961], ["O", 0.1848, 0.9983, 0.693], ["Mg", 0.1192, 0.1601, 0.8693], ["Mg", 0.7969, 0.6287, 0.7213], ["Ga", 0.0211, 0.8466, 0.8752], ["Ga", 0.1844, 0.144, 0.6678], ["O", 0.3446, 0.6577, 0.6481], ["O", 0.7909, 0.4609, 0.745], ["Mg", 0.464, 0.5824, 0.7718], ["O", 0.1937, 0.4855, 0.6926], ["Mg", 0.7982, 0.752, 0.7772], ["Ga", 0.5018, 0.8158, 0.6716], ["O", 0.6084, 0.7365, 0.7987], ["Mg", 0.4123, 0.8667, 0.7332], ["O", 0.1356, 0.4927, 0.8596], ["Ga", 0.8298, 0.2284, 0.788], ["O", 0.6587, 0.8211, 0.6478], ["O", 0.8369, 0.673, 0.9631], ["O", 0.1416, 0.3225, 0.9571], ["N", 0.0099, 0.985, 0.6517], ["O", 0.1818, 0.9999, 0.8581], ["O", 0.341, 0.6545, 0.9587], ["Ga", 0.4456, 0.4643, 0.8786], ["O", 0.6673, 0.336, 0.961], ["Mg", 0.4811, 0.1074, 0.7785], ["O", 0.2339, 0.8559, 0.747], ["O", 0.6887, 0.7083, 0.9189], ["O", 0.4914, 0.4732, 0.6479], ["O", 0.2936, 0.0033, 0.8012], ["Ga", 0.4956, 0.6597, 0.9361], ["O", 0.8551, 0.8218, 0.8628], ["N", 0.0946, 0.5475, 0.7434], ["N", 0.6719, 0.2567, 0.7982], ["O", 0.1711, 0.6657, 0.9153], ["Ga", 0.1238, 0.8903, 0.7739], ["O", 0.6593, 0.8278, 0.9639], ["O", 0.2544, 0.549, 0.8016], ["Mg", 0.1531, 0.4971, 0.9378], ["O", 0.8168, 0.1566, 0.9584], ["Mg", 0.0129, 0.6775, 0.9377], ["O", 0.1894, 0.2109, 0.8199], ["Ga", 0.1416, 0.0005, 0.9409], ["O", 0.3367, 0.3048, 0.6915], ["Ga", 0.6873, 0.508, 0.9458], ["Ga", 0.7867, 0.0569, 0.7252], ["Ga", 0.4105, 0.1564, 0.884], ["Ga", 0.2573, 0.5295, 0.7308], ["Mg", 0.6547, 0.6706, 0.8361], ["Ga", 0.7144, 0.4388, 0.8859], ["Ga", 0.2908, 0.1281, 0.8269], ["O", 0.5314, 0.5166, 0.9592], ["Mg", 0.2077, 0.8429, 0.8302], ["Mg", 0.8265, 0.9695, 0.6723], ["O", 0.8281, 0.1605, 0.6503], ["O", 0.6307, 0.5255, 0.8687], ["Mg", 0.3253, 0.2653, 0.7372], ["O", 0.6457, 0.8648, 0.8602], ["O", 0.8375, 0.6553, 0.6472], ["O", 0.4643, 0.1969, 0.845], ["N", 0.3173, 0.1578, 0.9538], ["Ga", 0.9734, 0.148, 0.9368], ["O", 0.7787, 0.7836, 0.6997], ["O", 0.1749, 0.8427, 0.9594], ["Ga", 0.7742, 0.048, 0.846], ["O", 0.4977, 0.9912, 0.6479], ["Mg", 0.0252, 0.9725, 0.7225], ["O", 0.9626, 0.424, 0.8047], ["O", 0.7364, 0.902, 0.7504], ["O", 0.1835, 0.8342, 0.6474], ["O", 0.6748, 0.3275, 0.6479], ["O", 0.9651, 0.7829, 0.7459], ["O", 0.8202, 0.5159, 0.9188], ["Ga", 0.3393, 0.4748, 0.6719], ["Ga", 0.1105, 0.5699, 0.7841], ["N", 0.9591, 0.1932, 0.853], ["O", 0.9722, 0.3385, 0.9132], ["Mg", 0.1779, 0.6578, 0.6693], ["Mg", 0.4951, 0.1597, 0.9398], ["O", 0.5712, 0.2859, 0.905], ["O", 0.0298, 0.8467, 0.9147], ["O", 0.6433, 0.6174, 0.7489], ["O", 0.8129, 0.3935, 0.859], ["Mg", 0.3361, 0.8354, 0.9354], ["Ga", 0.6545, 0.9728, 0.9417], ["Ga", 0.34, 0.9863, 0.6736], ["N", 0.9914, 0.6688, 0.692], ["Ga", 0.0849, 0.7149, 0.7275], ["O", 0.848, 0.3472, 0.6947], ["O", 0.1606, 0.0857, 0.755], ["O", 0.5146, 0.1657, 0.6908], ["Ga", 0.1572, 0.6544, 0.8771], ["O", 0.9508, 0.0927, 0.7066], ["O", 0.986, 0.9153, 0.7956], ["O", 0.3479, 0.1564, 0.6473]]}, "structure_after_r2scan": {"lattice_angstrom": [[9.567, 5.524, 0.0], [-9.567, 5.524, 0.0], [0.0, 0.0, 46.149]], "sites_fractional": [["Ga", 0.0009, 0.4978, 0.6079], ["Ga", 0.1693, 0.8323, 0.607], ["Ga", 0.0004, 0.9952, 0.6103], ["Ga", 0.167, 0.3279, 0.6086], ["Ga", 0.3358, 0.6646, 0.6079], ["Ga", 0.3349, 0.1629, 0.6065], ["Ga", 0.4983, 0.4948, 0.607], ["Ga", 0.666, 0.8319, 0.6076], ["Ga", 0.4996, 0.9973, 0.6071], ["Ga", 0.669, 0.33, 0.6074], ["Ga", 0.834, 0.6629, 0.6068], ["Ga", 0.8329, 0.1634, 0.6091], ["N", 0.1683, 0.6643, 0.5941], ["N", 0.3347, 0.9978, 0.5931], ["N", 0.167, 0.1627, 0.5943], ["N", 0.3321, 0.4957, 0.5942], ["N", 0.4998, 0.8315, 0.5936], ["N", 0.5019, 0.3304, 0.5937], ["N", 0.6656, 0.6633, 0.5941], ["N", 0.8352, 0.9985, 0.5947], ["N", 0.6676, 0.1633, 0.594], ["N", 0.8344, 0.4964, 0.5936], ["N", 0.0009, 0.8305, 0.5939], ["N", 0.001, 0.3299, 0.5948], ["Ga", 0.1669, 0.6663, 0.5519], ["Ga", 0.3336, 0.9997, 0.5513], ["Ga", 0.166, 0.1659, 0.5521], ["Ga", 0.3327, 0.4993, 0.5519], ["Ga", 0.5, 0.8331, 0.5516], ["Ga", 0.5005, 0.3331, 0.5515], ["Ga", 0.6666, 0.6665, 0.5518], ["Ga", 0.8341, 0.0002, 0.5524], ["Ga", 0.6672, 0.1662, 0.5518], ["Ga", 0.8337, 0.4996, 0.5516], ["Ga", 0.0002, 0.8337, 0.5519], ["Ga", 0.0001, 0.3326, 0.5523], ["N", 0.0, 0.5, 0.5378], ["N", 0.1667, 0.8333, 0.5378], ["N", 0.0, 0.0, 0.5378], ["N", 0.1667, 0.3333, 0.5378], ["N", 0.3333, 0.6667, 0.5378], ["N", 0.3333, 0.1667, 0.5378], ["N", 0.5, 0.5, 0.5378], ["N", 0.6667, 0.8333, 0.5378], ["N", 0.5, 0.0, 0.5378], ["N", 0.6667, 0.3333, 0.5378], ["N", 0.8333, 0.6667, 0.5378], ["N", 0.8333, 0.1667, 0.5378], ["Ga", 0.0, 0.5, 0.4954], ["Ga", 0.1667, 0.8333, 0.4954], ["Ga", 0.0, 0.0, 0.4954], ["Ga", 0.1667, 0.3333, 0.4954], ["Ga", 0.3333, 0.6667, 0.4954], ["Ga", 0.3333, 0.1667, 0.4954], ["Ga", 0.5, 0.5, 0.4954], ["Ga", 0.6667, 0.8333, 0.4954], ["Ga", 0.5, 0.0, 0.4954], ["Ga", 0.6667, 0.3333, 0.4954], ["Ga", 0.8333, 0.6667, 0.4954], ["Ga", 0.8333, 0.1667, 0.4954], ["N", 0.1667, 0.6667, 0.4815], ["N", 0.3333, 1.0, 0.4815], ["N", 0.1667, 0.1667, 0.4815], ["N", 0.3333, 0.5, 0.4815], ["N", 0.5, 0.8333, 0.4815], ["N", 0.5, 0.3333, 0.4815], ["N", 0.6667, 0.6667, 0.4815], ["N", 0.8333, 1.0, 0.4815], ["N", 0.6667, 0.1667, 0.4815], ["N", 0.8333, 0.5, 0.4815], ["N", 0.0, 0.8333, 0.4815], ["N", 1.0, 0.3333, 0.4815], ["Ga", 0.1667, 0.6667, 0.4391], ["Ga", 0.3333, 1.0, 0.4391], ["Ga", 0.1667, 0.1667, 0.4391], ["Ga", 0.3333, 0.5, 0.4391], ["Ga", 0.5, 0.8333, 0.4391], ["Ga", 0.5, 0.3333, 0.4391], ["Ga", 0.6667, 0.6667, 0.4391], ["Ga", 0.8333, 1.0, 0.4391], ["Ga", 0.6667, 0.1667, 0.4391], ["Ga", 0.8333, 0.5, 0.4391], ["Ga", 0.0, 0.8333, 0.4391], ["Ga", 1.0, 0.3333, 0.4391], ["N", 0.0, 0.5, 0.4253], ["N", 0.1667, 0.8333, 0.4253], ["N", 0.0, 0.0, 0.4253], ["N", 0.1667, 0.3333, 0.4253], ["N", 0.3333, 0.6667, 0.4253], ["N", 0.3333, 0.1667, 0.4253], ["N", 0.5, 0.5, 0.4253], ["N", 0.6667, 0.8333, 0.4253], ["N", 0.5, 0.0, 0.4253], ["N", 0.6667, 0.3333, 0.4253], ["N", 0.8333, 0.6667, 0.4253], ["N", 0.8333, 0.1667, 0.4253], ["Ga", 0.0, 0.5, 0.3829], ["Ga", 0.1667, 0.8333, 0.3829], ["Ga", 0.0, 0.0, 0.3829], ["Ga", 0.1667, 0.3333, 0.3829], ["Ga", 0.3333, 0.6667, 0.3829], ["Ga", 0.3333, 0.1667, 0.3829], ["Ga", 0.5, 0.5, 0.3829], ["Ga", 0.6667, 0.8333, 0.3829], ["Ga", 0.5, 0.0, 0.3829], ["Ga", 0.6667, 0.3333, 0.3829], ["Ga", 0.8333, 0.6667, 0.3829], ["Ga", 0.8333, 0.1667, 0.3829], ["N", 0.1667, 0.6667, 0.369], ["N", 0.3333, 1.0, 0.369], ["N", 0.1667, 0.1667, 0.369], ["N", 0.3333, 0.5, 0.369], ["N", 0.5, 0.8333, 0.369], ["N", 0.5, 0.3333, 0.369], ["N", 0.6667, 0.6667, 0.369], ["N", 0.8333, 1.0, 0.369], ["N", 0.6667, 0.1667, 0.369], ["N", 0.8333, 0.5, 0.369], ["N", 0.0, 0.8333, 0.369], ["N", 1.0, 0.3333, 0.369], ["H", 0.3333, 1.0, 0.3469], ["H", 0.1667, 0.1667, 0.3469], ["H", 0.3333, 0.5, 0.3469], ["H", 0.5, 0.8333, 0.3469], ["H", 0.6667, 0.6667, 0.3469], ["H", 0.6667, 0.1667, 0.3469], ["H", 0.8333, 0.5, 0.3469], ["H", 0.0, 0.8333, 0.3469], ["H", 1.0, 0.3333, 0.3469], ["Ga", 0.0014, 0.5056, 0.0005], ["Ga", 0.1702, 0.8391, 0.0001], ["Ga", 0.9962, 0.0032, 0.0008], ["Ga", 0.1627, 0.3336, 0.9975], ["Ga", 0.3335, 0.6675, 0.9989], ["Ga", 0.3277, 0.1691, 0.9952], ["Ga", 0.5023, 0.5039, 0.9993], ["Ga", 0.6636, 0.8362, 0.0038], ["Ga", 0.4996, 0.0042, 0.0004], ["Ga", 0.6645, 0.3346, 0.0016], ["Ga", 0.8362, 0.6715, 0.004], ["Ga", 0.8321, 0.1702, 0.0005], ["N", 0.1696, 0.6709, 0.0138], ["N", 0.3354, 0.0077, 0.0133], ["N", 0.1651, 0.1702, 0.0131], ["N", 0.333, 0.4997, 0.0123], ["N", 0.4957, 0.8355, 0.0143], ["N", 0.4961, 0.3344, 0.0127], ["N", 0.6662, 0.6693, 0.0151], ["N", 0.8304, 0.0042, 0.0152], ["N", 0.6661, 0.1693, 0.0143], ["N", 0.8323, 0.5015, 0.0148], ["N", 0.0031, 0.8386, 0.0149], ["N", 0.9995, 0.3365, 0.0136], ["Ga", 0.1675, 0.6676, 0.056], ["Ga", 0.3337, 0.0019, 0.0556], ["Ga", 0.1676, 0.1679, 0.0553], ["Ga", 0.3328, 0.4994, 0.0553], ["Ga", 0.4982, 0.8335, 0.0565], ["Ga", 0.498, 0.3326, 0.0555], ["Ga", 0.6658, 0.6661, 0.0571], ["Ga", 0.8338, 0.0012, 0.0569], ["Ga", 0.6667, 0.1666, 0.0565], ["Ga", 0.8335, 0.4996, 0.0568], ["Ga", 0.0015, 0.8349, 0.0568], ["Ga", 0.0006, 0.3336, 0.0559], ["N", 0.0, 0.5, 0.0701], ["N", 0.1667, 0.8333, 0.0701], ["N", 0.0, 0.0, 0.0701], ["N", 0.1667, 0.3333, 0.0701], ["N", 0.3333, 0.6667, 0.0701], ["N", 0.3333, 0.1667, 0.0701], ["N", 0.5, 0.5, 0.0701], ["N", 0.6667, 0.8333, 0.0701], ["N", 0.5, 0.0, 0.0701], ["N", 0.6667, 0.3333, 0.0701], ["N", 0.8333, 0.6667, 0.0701], ["N", 0.8333, 0.1667, 0.0701], ["Ga", 0.0, 0.5, 0.1126], ["Ga", 0.1667, 0.8333, 0.1126], ["Ga", 0.0, 0.0, 0.1126], ["Ga", 0.1667, 0.3333, 0.1126], ["Ga", 0.3333, 0.6667, 0.1126], ["Ga", 0.3333, 0.1667, 0.1126], ["Ga", 0.5, 0.5, 0.1126], ["Ga", 0.6667, 0.8333, 0.1126], ["Ga", 0.5, 0.0, 0.1126], ["Ga", 0.6667, 0.3333, 0.1126], ["Ga", 0.8333, 0.6667, 0.1126], ["Ga", 0.8333, 0.1667, 0.1126], ["N", 0.1667, 0.6667, 0.1264], ["N", 0.3333, 1.0, 0.1264], ["N", 0.1667, 0.1667, 0.1264], ["N", 0.3333, 0.5, 0.1264], ["N", 0.5, 0.8333, 0.1264], ["N", 0.5, 0.3333, 0.1264], ["N", 0.6667, 0.6667, 0.1264], ["N", 0.8333, 1.0, 0.1264], ["N", 0.6667, 0.1667, 0.1264], ["N", 0.8333, 0.5, 0.1264], ["N", 0.0, 0.8333, 0.1264], ["N", 1.0, 0.3333, 0.1264], ["Ga", 0.1667, 0.6667, 0.1688], ["Ga", 0.3333, 1.0, 0.1688], ["Ga", 0.1667, 0.1667, 0.1688], ["Ga", 0.3333, 0.5, 0.1688], ["Ga", 0.5, 0.8333, 0.1688], ["Ga", 0.5, 0.3333, 0.1688], ["Ga", 0.6667, 0.6667, 0.1688], ["Ga", 0.8333, 1.0, 0.1688], ["Ga", 0.6667, 0.1667, 0.1688], ["Ga", 0.8333, 0.5, 0.1688], ["Ga", 0.0, 0.8333, 0.1688], ["Ga", 1.0, 0.3333, 0.1688], ["N", 0.0, 0.5, 0.1827], ["N", 0.1667, 0.8333, 0.1827], ["N", 0.0, 0.0, 0.1827], ["N", 0.1667, 0.3333, 0.1827], ["N", 0.3333, 0.6667, 0.1827], ["N", 0.3333, 0.1667, 0.1827], ["N", 0.5, 0.5, 0.1827], ["N", 0.6667, 0.8333, 0.1827], ["N", 0.5, 0.0, 0.1827], ["N", 0.6667, 0.3333, 0.1827], ["N", 0.8333, 0.6667, 0.1827], ["N", 0.8333, 0.1667, 0.1827], ["Ga", 0.0, 0.5, 0.2251], ["Ga", 0.1667, 0.8333, 0.2251], ["Ga", 0.0, 0.0, 0.2251], ["Ga", 0.1667, 0.3333, 0.2251], ["Ga", 0.3333, 0.6667, 0.2251], ["Ga", 0.3333, 0.1667, 0.2251], ["Ga", 0.5, 0.5, 0.2251], ["Ga", 0.6667, 0.8333, 0.2251], ["Ga", 0.5, 0.0, 0.2251], ["Ga", 0.6667, 0.3333, 0.2251], ["Ga", 0.8333, 0.6667, 0.2251], ["Ga", 0.8333, 0.1667, 0.2251], ["N", 0.1667, 0.6667, 0.239], ["N", 0.3333, 1.0, 0.239], ["N", 0.1667, 0.1667, 0.239], ["N", 0.3333, 0.5, 0.239], ["N", 0.5, 0.8333, 0.239], ["N", 0.5, 0.3333, 0.239], ["N", 0.6667, 0.6667, 0.239], ["N", 0.8333, 1.0, 0.239], ["N", 0.6667, 0.1667, 0.239], ["N", 0.8333, 0.5, 0.239], ["N", 0.0, 0.8333, 0.239], ["N", 1.0, 0.3333, 0.239], ["H", 0.3333, 1.0, 0.2611], ["H", 0.1667, 0.1667, 0.2611], ["H", 0.3333, 0.5, 0.2611], ["H", 0.5, 0.8333, 0.2611], ["H", 0.6667, 0.6667, 0.2611], ["H", 0.6667, 0.1667, 0.2611], ["H", 0.8333, 0.5, 0.2611], ["H", 0.0, 0.8333, 0.2611], ["H", 1.0, 0.3333, 0.2611], ["O", 0.7443, 0.0453, 0.8047], ["Ga", 0.6199, 0.9021, 0.7811], ["Ga", 0.6576, 0.1397, 0.6705], ["Mg", 0.6628, 0.6555, 0.667], ["O", 0.3764, 0.5131, 0.9129], ["O", 0.4984, 0.6552, 0.6895], ["Mg", 0.4932, 0.9219, 0.8784], ["Ga", 0.9436, 0.3438, 0.8736], ["Ga", 0.8449, 0.5029, 0.6699], ["O", 0.3404, 0.8343, 0.6915], ["O", 0.3038, 0.425, 0.7506], ["O", 0.4017, 0.0181, 0.9041], ["O", 0.6652, 0.4753, 0.6909], ["Mg", 0.9052, 0.5677, 0.8233], ["Ga", 0.6425, 0.2409, 0.8368], ["Mg", 0.0013, 0.3316, 0.6702], ["Ga", 0.9078, 0.402, 0.7318], ["N", 0.9755, 0.9971, 0.96], ["O", 0.5135, 0.0121, 0.9593], ["Ga", 0.673, 0.4133, 0.7781], ["Mg", 0.2753, 0.3045, 0.9287], ["O", 0.1698, 0.3175, 0.6495], ["Ga", 0.6159, 0.7448, 0.7229], ["O", 0.0307, 0.7176, 0.8586], ["O", 0.8014, 0.2186, 0.7458], ["O", 0.3148, 0.7805, 0.854], ["O", 0.7953, 0.0268, 0.9149], ["O", 0.5077, 0.8377, 0.9168], ["Ga", 0.2942, 0.6133, 0.838], ["Ga", 0.7671, 0.8807, 0.89], ["O", 0.4188, 0.5637, 0.8479], ["Mg", 0.0795, 0.3408, 0.8173], ["Mg", 0.6207, 0.319, 0.7202], ["Ga", 0.0521, 0.1029, 0.7873], ["O", 0.0956, 0.1508, 0.9121], ["Mg", 0.8435, 0.3601, 0.9408], ["Ga", 0.5042, 0.325, 0.6683], ["O", 0.087, 0.7208, 0.7999], ["O", 0.5089, 0.9648, 0.7672], ["O", 0.4245, 0.7024, 0.7411], ["O", 0.0009, 0.5169, 0.961], ["O", 0.6281, 0.0938, 0.8578], ["O", 0.7485, 0.5722, 0.8018], ["O", 0.9946, 0.2277, 0.7831], ["Ga", 0.0184, 0.8289, 0.6666], ["O", 0.4982, 0.2834, 0.7551], ["O", 0.3161, 0.2778, 0.8823], ["Ga", 0.823, 0.8293, 0.9474], ["O", 0.0008, 0.4981, 0.648], ["N", 0.6459, 0.9893, 0.6947], ["O", 0.18, 0.0017, 0.6928], ["Mg", 0.0827, 0.1501, 0.8691], ["Mg", 0.7932, 0.6337, 0.7209], ["Ga", 0.0427, 0.8735, 0.8773], ["Ga", 0.1812, 0.1488, 0.6676], ["O", 0.3428, 0.662, 0.6479], ["O", 0.7832, 0.4627, 0.7439], ["Mg", 0.4625, 0.5851, 0.7699], ["O", 0.1922, 0.4911, 0.6924], ["Mg", 0.7936, 0.7486, 0.7777], ["Ga", 0.501, 0.8235, 0.6713], ["O", 0.5962, 0.7379, 0.7977], ["Mg", 0.4026, 0.8671, 0.7332], ["O", 0.1192, 0.506, 0.8595], ["Ga", 0.8224, 0.23, 0.7871], ["O", 0.6573, 0.826, 0.6473], ["O", 0.8362, 0.6762, 0.9631], ["O", 0.1401, 0.3308, 0.9572], ["N", 0.008, 0.9898, 0.6513], ["O", 0.2118, 0.0078, 0.8591], ["O", 0.3412, 0.6634, 0.9586], ["Ga", 0.4364, 0.4684, 0.8787], ["O", 0.6666, 0.3407, 0.9608], ["Mg", 0.4735, 0.1109, 0.7779], ["O", 0.228, 0.8608, 0.7468], ["O", 0.7042, 0.7347, 0.9166], ["O", 0.4898, 0.4778, 0.6477], ["O", 0.2889, 0.0135, 0.8007], ["Ga", 0.4961, 0.6711, 0.9354], ["O", 0.9253, 0.9358, 0.868], ["N", 0.088, 0.5517, 0.743], ["N", 0.6642, 0.2556, 0.7974], ["O", 0.171, 0.6766, 0.9155], ["Ga", 0.1186, 0.8971, 0.7736], ["O", 0.6593, 0.8355, 0.9632], ["O", 0.2407, 0.5492, 0.8017], ["Mg", 0.1532, 0.5055, 0.9372], ["O", 0.8188, 0.1687, 0.9596], ["Mg", 0.0133, 0.6842, 0.9383], ["O", 0.1729, 0.2047, 0.8209], ["Ga", 0.1414, 0.0067, 0.9423], ["O", 0.3345, 0.3106, 0.6914], ["Ga", 0.6859, 0.5099, 0.9455], ["Ga", 0.7835, 0.0647, 0.7242], ["Ga", 0.3993, 0.1618, 0.8831], ["Ga", 0.2505, 0.5337, 0.7309], ["Mg", 0.6175, 0.6837, 0.8372], ["Ga", 0.7052, 0.4522, 0.885], ["Ga", 0.2907, 0.1396, 0.8273], ["O", 0.5371, 0.5299, 0.9585], ["Mg", 0.2067, 0.8536, 0.8298], ["Mg", 0.8246, 0.9774, 0.6714], ["O", 0.8276, 0.1654, 0.6496], ["O", 0.6261, 0.547, 0.8684], ["Mg", 0.3151, 0.2661, 0.7372], ["O", 0.6555, 0.8665, 0.8591], ["O", 0.8348, 0.6573, 0.6469], ["O", 0.4665, 0.2216, 0.8448], ["N", 0.3151, 0.1654, 0.9538], ["Ga", 0.9696, 0.1572, 0.9372], ["O", 0.7813, 0.7918, 0.6991], ["O", 0.1758, 0.8492, 0.9604], ["Ga", 0.7671, 0.0555, 0.8441], ["O", 0.4959, 0.996, 0.6476], ["Mg", 0.0135, 0.9733, 0.7219], ["O", 0.9516, 0.4274, 0.8034], ["O", 0.73, 0.9079, 0.749], ["O", 0.1812, 0.8387, 0.6473], ["O", 0.6707, 0.3266, 0.6477], ["O", 0.9591, 0.785, 0.7459], ["O", 0.8164, 0.5232, 0.9177], ["Ga", 0.3382, 0.4815, 0.6719], ["Ga", 0.1014, 0.574, 0.7837], ["N", 0.9456, 0.208, 0.8515], ["O", 0.9719, 0.3534, 0.9126], ["Mg", 0.1765, 0.6629, 0.6693], ["Mg", 0.4919, 0.1675, 0.9386], ["O", 0.5604, 0.3022, 0.9045], ["O", 0.0382, 0.8548, 0.9162], ["O", 0.6409, 0.6245, 0.7479], ["O", 0.7997, 0.4003, 0.8584], ["Mg", 0.3355, 0.8441, 0.9358], ["Ga", 0.6518, 0.982, 0.9417], ["Ga", 0.3382, 0.9919, 0.6737], ["N", 0.9889, 0.6737, 0.6919], ["Ga", 0.0785, 0.7181, 0.7277], ["O", 0.8468, 0.3515, 0.6938], ["O", 0.1493, 0.0857, 0.755], ["O", 0.5096, 0.1703, 0.6907], ["Ga", 0.1478, 0.6678, 0.8776], ["O", 0.9489, 0.1013, 0.7057], ["O", 0.9772, 0.9148, 0.7959], ["O", 0.3444, 0.1605, 0.6472]]}, "definitions": "The barrier for holes is the channel's valence edge less the insulator's, and that for electrons is the insulator's conduction edge less the channel's. By our own rule, the glass's valence edge passes over one filled level for every 20 anions, which in oxides usually puts it 0.2 to 0.7 eV under the highest, and with nitrogen can put it further. Its conduction edge passes over up to as many empty levels that are spread over fewer than ten atoms.", "run_times": ["r²SCAN and HSE06 on the channel's crystal (4 atoms): 11 s on 16 vCPUs (Intel Xeon).", "melt, quench and vibrations of the glass with PET-MAD, 6 runs (130 atoms): 2,520 to 3,074 s each on 4 vCPUs (AMD EPYC).", "r²SCAN relaxation of the glass in the DFT code, 6 runs (130 atoms): 175 to 736 s each on 16 vCPUs (Intel Xeon).", "levels of the glass in the DFT code, once with HSE06 and twice with dielectric-dependent PBE0, 6 runs (130 atoms): 606 to 897 s each on 16 vCPUs (Intel Xeon).", "melt and quench of the insulator on the channel with PET-MAD, 10 runs (311 atoms): 611 to 3,548 s each on 16 vCPUs (AMD EPYC, Intel Xeon).", "r²SCAN relaxation of the stack in the DFT code, 10 runs (401 atoms): 311 to 645 s each on 16 vCPUs (AMD EPYC, Intel Xeon)."]}